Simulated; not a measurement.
{"formula": "HgGa4P4Se", "space_group": "R3m", "property": "point defect", "of": {"defect": "O on P's site", "site": ["P", "3a", 0, 0, 0.0494]}, "method": {"name": "r²SCAN supercell at one k-point, searched from several starting structures in PBEsol, corrected for its size, and set against HSE06's band edges", "program": "VASP 6.6.1, with our DFT code for the band edges and the permittivity, and pydefect 0.10.1 for the correction"}, "notes": ["O₂ is taken as no richer than at 1000 K and 1 bar, and all else is at 0 K.", "Only the nearest neighbours are listed, so longer bonds may be left out.", "The remaining notes are on the crystal's structure and ground state.", "With spin–orbit coupling a gap in r²SCAN is usually too narrow, so it needn't be nearer the real one than the gap without."], "caution": "The crystal's structure or ground state is in some doubt; see the notes after the results.", "values": {"host_band_gap_eV": 1.63, "stable_charges": [1, -1], "transition_levels": [{"charges": "+1/-1", "above_valence_band_eV": 0.67, "below_conduction_band_eV": 0.97}], "formation_energy_with_fermi_level_at_valence_band_top_eV": {"+1": 1.93, "-1": 3.26}, "formation_energy_with_fermi_level_in_mid_gap_eV": 2.45, "growth_for_these_energies": {"favours_the_defect": "most", "chemical_potentials_from_elements_at_0_K_eV": {"O": -3.21, "P": -0.01}, "in_equilibrium_with": ["the phases into which the crystal would decompose, in its place", "elemental Hg", "solid GaP from the Materials Project", "solid HgP₂ (structure by analogy)", "solid GaPO₄ from the Materials Project"]}}, "structure": {"cell": {"a": 3.904, "c": 49.27}, "sites": [["Hg", "3a", 0, 0, 0], ["Ga", "3a", 0, 0, 0.1919], ["Ga", "3a", 0, 0, 0.398], ["Ga", "3a", 0, 0, 0.5885], ["Ga", "3a", 0, 0, 0.795], ["P", "3a", 0, 0, 0.0494], ["P", "3a", 0, 0, 0.2399], ["P", "3a", 0, 0, 0.4461], ["P", "3a", 0, 0, 0.843], ["Se", "3a", 0, 0, 0.6374]], "relaxed_in": "r²SCAN", "starting_structure": "a calculated one, made by putting other elements into a structure from the Materials Project or the Crystallography Open Database and relaxing it with the learned potential PET-OMat"}, "ground_state": {"method": "r²SCAN", "program": "our DFT code", "energy_above_hull_meV_per_atom": 29, "magnetic_order": "none"}, "notes_on_the_results": {"notes": ["Charges from +1 to −1 were calculated, in a supercell of 70 atoms whose images lie 10.3 Å apart. There, at one mean-value k-point, away from Γ, VASP relaxed 13 defect structures with PBEsol, and then, with r²SCAN, the best at each charge that the defect held. A relaxation stops, often at its first step in the second functional, once it is predicted to gain under 4 meV more in the first or 8 meV in the second, and that gain is counted. One that runs out of steps may have up to 50 meV left. The size correction (after Kumagai and Oba) uses a static permittivity of 12.9 to 14.5 by axis. Of three sites it is on the one that is lowest at a charge of +1, by 0.29 and 0.35 eV in PBEsol. Its other charges were started only there, and on another site its levels may differ. Of the four sites that P has, only three were calculated.", "Aligned by the mean electrostatic potential, HSE06's valence-band top lies 0.26 eV below r²SCAN's, and its conduction-band bottom 0.20 eV above r²SCAN's, whose gap is 1.18 eV with the supercell's settings. These values leave out spin–orbit coupling, which narrows the ground state's gap by 0.11 eV. Unless it is said below, a deep level stays put while those edges move, so its depth changes by that edge's shift.", "The level (+1/−1) takes more than one electron at once (negative U), and there the charge 0 lies 0.61 eV higher by a hydrogen-like estimate.", "At a charge of +1, it has 3 Ga at 2.02 Å, where P had 3 Ga at 2.38 Å and 1 Hg at 2.43 Å (of which 1 Hg is now 4.07 Å away), and lies 0.5 Å off the site, and one Hg atom has moved 1.2 Å away from the defect's site. At a charge of −1, it has 3 Ga at 1.96 to 2.12 Å, where P had 3 Ga at 2.38 Å and 1 Hg at 2.43 Å (of which 1 Hg is now 2.83 Å away), and lies 0.8 Å off the site, and one Hg atom has moved 1.0 Å off its site.", "These energies put the crystal 29 meV per atom above its competing phases of other formulas, which is within the functional's error, so it is taken as level with them, which narrows the chemical potentials' range or fixes them.", "The remaining notes are on the crystal's structure and ground state.", "Without spin–orbit coupling, a narrow gap in r²SCAN of a compound of Sb, Te, Hg or Tl can be too wide as well as too narrow."], "on_the_method": {"known_error": "Twenty donors' levels were 0.15 eV from measured ones on average, but the seven deeper than 0.1 eV were 0.4 off and the worst 1.4; formation energies were 0.5 eV off for Schottky and Frenkel pairs, nearly all in halides, and a like calculation of neutral oxygen vacancies was 0.8 eV off."}}, "run_times": {"this_property": ["Our DFT code, r²SCAN single point (10 atoms, 49 k-points): 11 s on 4 vCPUs (AMD EPYC).", "Our DFT code, HSE06 single point with band energies (10 atoms, 100 k-points, bands at 2 k-points): 40 min on 16 vCPUs (AMD EPYC).", "Our DFT code, r²SCAN single point with band energies (10 atoms, 121 k-points, bands at 4 k-points): 13 s on 4 vCPUs (AMD EPYC).", "Our DFT code, r²SCAN DFPT Γ-point phonons, permittivity and Born charges with their ground state (10 atoms, 128 k-points, 1,024-point k-mesh for the density and further k-points of its own for the field's response): 2.3 min on 16 vCPUs (AMD EPYC).", "pydefect, finite-size charge corrections, 12 runs: 2 to 3 s each on 4 vCPUs (AMD EPYC), summing to 27 s.", "Its runs, timed or not, include those on the perfect crystal, and any on an element, but not those behind its hull of competing phases."]}}